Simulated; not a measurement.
{"formula": "TaNi6Cu", "space_group": "P-6m2", "property": "orbital make-up of the electronic states", "method": {"name": "r²SCAN, with Löwdin's projections of the states", "program": "our DFT code", "known_error": "In our tests on 61 crystals, our DFT code and VASP agreed within 0.05 eV on a centre and 1 point on a share nine times in ten, but another choice of orbitals often changes a share by 10 to 60% of itself, and typically moves a centre by 0.1 eV, or by 0.3 for an early metal's d and 0.7 for a metal's p."}, "notes": ["Our DFT code projects the states on free atoms' orbitals, made orthogonal by Löwdin's method, and our own script averages over energy, so counts and shares are approximate.", "A shell's centre is the mean energy of the middle 80% of its filled states, over all its element's atoms, and its marks are the means around their 10% and 90% points. Its count includes its share of the bonds, so a formally empty shell has one too.", "Energies are from the Fermi level, and states are counted down to −12 eV, or −17 for Ta 5d. A shell may have gaps between its marks, so its centre is a mean and needn't be a level. Weight in a distant band can pull a mark far out, and the centre too.", "Densities of states are of both spins, and are converged to about 5%, except beside narrow peaks and in dips. Those at the Fermi level are averaged over about 0.1 eV, so beside a steep edge they take in its tail.", "The rest of the states lies in shells that aren't named, such as most elements' outer s, or in no orbital, as between the atoms. Most metals' empty p shells aren't projected on, so their neighbours' counts and shares take in part of that weight.", "These states are calculated without spin–orbit coupling, which would split Ta 5d."], "structure": {"cell": {"a": 5.082, "c": 4.065}, "sites": [["Ta", "1a", 0, 0, 0], ["Ni", "3j", 0.4996, 0.5004, 0], ["Ni", "3k", 0.8273, 0.1727, 0.5], ["Cu", "1d", "1/3", "2/3", 0.5]], "relaxed_in": "r²SCAN", "starting_structure": "a calculated one from the Alexandria database"}, "values": {"filled_shells": {"Ta 5d": {"electrons_per_atom": 4.1, "centre_eV": -3.44, "lower_mark_eV": -5.2, "upper_mark_eV": -1.2}, "Ni 3d": {"electrons_per_atom": 8.9, "centre_eV": -1.9, "lower_mark_eV": -3.9, "upper_mark_eV": -0.4}, "Cu 3d": {"electrons_per_atom": 9.7, "centre_eV": -2.81, "lower_mark_eV": -4.2, "upper_mark_eV": -1.1}}, "states_at_the_fermi_level_per_eV_per_atom": 0.67, "mean_states_per_eV_per_atom_in_ranges_from_the_fermi_level": {"−1.5 to 0 eV": 1.95, "−0.3 to 0 eV": 1.55, "0 to 0.3 eV": 0.4, "0 to 1.5 eV": 0.54}, "shares_at_the_fermi_level_percent": {"Ni 3d": 82, "Cu 3d": 4, "Ta 5d": 3, "the rest": 11}, "states_at_the_fermi_level_per_eV_per_atom_of_its_element": {"Ta 5d": 0.17, "Ni 3d": 0.73, "Cu 3d": 0.2}}, "ground_state": {"method": "r²SCAN", "program": "our DFT code", "energy_above_hull_meV_per_atom": 70, "magnetic_order": "none"}, "notes_on_the_results": {"notes": ["Within 1.5 eV of the Fermi level the density of states, per eV and atom and averaged over about 0.1 eV, is highest (2.39) at the lower end of that range. Within 1.5 eV of the Fermi level it is lowest (0.37) at +0.25 eV."]}, "run_times": {"this_property": ["Our DFT code, r²SCAN single point with density of states (8 atoms, 576 k-points, 3,600-point k-mesh for the density of states): 97 s on 4 vCPUs (Intel Xeon)."]}}